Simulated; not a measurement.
{"material": "amorphous SiO₂/largely crystalline HfO₂ with an oxide layer of 75% Sn and 25% Li", "family": "dipole layers between amorphous silica and largely crystalline hafnia", "design": {"dopant": "Sn", "codopant": "Li", "share": 25}, "added_cations_1e14_per_cm2": {"Li": 1.81, "Sn": 5.44}, "method": "Learned potentials made this structure. NEP89 quenched the two films, and PET-MAD relaxed them, and then, with every mass set to 25 u, melted the middle of the stack at 5000 K, held it at 3200 K for 4.5 ps, cooled it to 1400 K in 9 ps and then to 100 K, and relaxed it. r²SCAN at 500 eV (PAW, Γ point, dipole correction) then relaxed it for up to 12 steps, towards 0.12 eV/Å. Atoms tagged 0 stayed where the potentials put them, and those tagged 2 moved as one body. The undoped stacks' and crystalline oxides' values were calculated beforehand in the DFT code, with the same PAW files. A threshold shift is the vacuum step of a blank, which is the same stack with a layer of HfO₂, less this stack's.", "check_against_measurements": "This method missed its check: for six elements, differences between mean shifts were 0.32 V off, where 0.25 was allowed and predicting no change gives 0.44. That supports a large change's direction, and not its size. The other quantities are unchecked. No measured shift was compared for Li. No measured shift was compared for Sn.", "limits": "There is no silicon channel, gate metal or fixed charge, and the layer was put at the interface by hand. The potentials have no explicit long-range electrostatics. PET-MAD's energies favour large dipoles more than r²SCAN's do, so it probably exaggerates differences between layers. The slab's free faces can set its gap. The melt's height is fixed by an assumed volume for each oxide, which the added thickness mostly repeats.", "note": "This is one small glass. Its step scatters from glass to glass by 0.6 to 1.2 V, depending on the layer, so only the mean of many is a prediction. A state's shares are as the DFT code divides it among the atoms, and another division would give other shares.", "zero_of_the_shifts": "The blank only adds HfO₂ to HfO₂, which should shift nothing, yet its vacuum step lies 0.26 ± 0.05 V from that of the stack with no layer, for an unknown cause. So the zero of these shifts is unsure by about that much, and those from the blank were mostly more negative than the measured ones.", "threshold_shift_of_all_cells_V": {"mean": -0.307, "standard_error": 0.076, "cells": 122, "mean_from_the_stack_with_no_layer": -0.059}, "r2SCAN": {"vacuum_step_hafnia_less_silica_eV": -1.812, "slab_gap_eV": 3.258, "highest_filled_state_shares": {"Si": 0.03, "O": 0.96, "Hf": 0.01, "Sn": 0.0, "Li": 0.0}, "lowest_empty_state_shares": {"Si": 0.06, "O": 0.6, "Hf": 0.02, "Sn": 0.31, "Li": 0.01}, "threshold_shift_V": 0.394, "largest_force_left_eV_per_angstrom": 1.314, "dopants": {"Li": {"effective_coordination_number": 2.79, "oxygen_bond_angstrom": 1.94, "share_of_its_oxygens_on_Si": 0.67, "share_of_its_oxygens_on_Hf": 0.33}, "Sn": {"effective_coordination_number": 4.82, "oxygen_bond_angstrom": 2.018, "share_of_its_oxygens_on_Si": 0.54, "share_of_its_oxygens_on_Hf": 0.46}}, "Si_O_Si_bridges": 39, "oxygens_on_one_Si": 18, "O_O_bonds": 0}, "structure_from_the_learned_potentials": {"cell_angstrom": [10.5, 10.5, 29.0], "elements": "Si O O Si Si Si Si O O Si Si O Si O O O O O O Si O O Si O O O O Si O Si O Si O O O O O O Si O O O Si O Si O Si Si O Si O Si Si O O Si O O O O O O O Si O Si O O O O O O O O O Hf Hf Hf O O O Hf O Hf O Hf O Hf Hf Hf O O O Hf O O Hf Hf O O Hf Hf O O O Hf O O Hf O O Hf O O O O O Hf Hf O O Hf O O Hf O O Hf Hf O O O O O O O O O O O Hf O O O O Sn Li O Sn O Li O Sn Sn O O Sn O O Sn O O O O O", "tags": "000110000011010101110110011001011111011101001111100011011110010010101010121212222212222122112112112121211122111211212122112212222111211211211122111111111111111111111", "positions_angstrom": [[0.76, 0.581, 5.951], [4.452, 4.374, 8.117], [8.65, 3.185, 6.84], [5.232, 5.782, 14.967], [10.013, 4.117, 10.589], [4.683, 7.5, 6.651], [5.706, 1.906, 6.044], [0.191, 9.733, 6.658], [2.17, 0.05, 5.299], [8.631, 1.666, 6.251], [6.114, 7.241, 10.59], [4.496, 7.442, 10.412], [9.533, 9.768, 7.801], [0.06, 5.297, 15.238], [4.379, 6.017, 6.038], [8.784, 3.203, 11.164], [1.183, 1.844, 6.877], [10.088, 8.18, 11.112], [8.24, 4.21, 14.247], [10.058, 1.639, 14.422], [5.341, 3.475, 5.779], [5.738, 10.204, 9.422], [7.983, 2.041, 12.02], [3.704, 10.429, 7.554], [3.813, 7.754, 8.007], [4.888, 10.449, 11.95], [10.232, 5.589, 11.235], [9.352, 4.511, 7.444], [2.787, 3.875, 6.14], [1.234, 4.284, 14.596], [4.206, 8.718, 5.66], [8.198, 3.445, 15.731], [10.348, 9.877, 9.213], [5.269, 3.245, 18.305], [6.846, 2.659, 16.021], [7.422, 0.703, 11.253], [7.197, 1.58, 5.501], [6.663, 8.622, 11.281], [3.201, 4.368, 9.231], [6.268, 5.891, 11.422], [8.646, 0.603, 7.494], [3.398, 4.044, 10.816], [1.56, 3.396, 7.088], [2.054, 3.38, 8.633], [3.213, 7.344, 9.419], [0.878, 3.356, 11.04], [10.025, 6.91, 12.154], [2.249, 3.597, 11.914], [1.416, 10.224, 11.376], [7.62, 7.162, 7.799], [9.89, 1.242, 5.258], [4.726, 0.668, 8.584], [6.19, 10.159, 10.998], [2.784, 2.179, 12.518], [8.622, 8.436, 7.796], [0.696, 9.132, 10.382], [7.015, 6.948, 9.274], [3.776, 1.392, 9.672], [2.005, 4.63, 13.17], [9.582, 4.357, 9.04], [0.354, 4.46, 6.809], [8.665, 6.478, 12.981], [4.675, 0.869, 5.324], [4.265, 4.461, 6.493], [1.978, 8.298, 9.815], [3.661, 10.243, 5.929], [2.592, 5.87, 9.273], [8.454, 5.859, 7.215], [0.599, 7.412, 13.275], [5.608, 1.663, 7.661], [8.972, 1.553, 13.201], [6.298, 7.531, 6.912], [4.553, 5.18, 19.917], [6.527, 1.617, 23.74], [2.292, 8.708, 19.874], [5.088, 1.616, 22.214], [0.834, 1.892, 18.302], [10.344, 5.111, 22.21], [6.201, 10.365, 21.927], [8.971, 5.11, 23.678], [3.675, 6.871, 21.734], [10.339, 1.616, 22.211], [10.064, 1.683, 20.044], [5.086, 8.617, 22.22], [3.673, 10.369, 21.731], [7.674, 10.364, 23.312], [8.933, 3.356, 21.726], [3.473, 7.039, 19.697], [7.677, 6.864, 23.312], [7.677, 3.361, 23.31], [2.82, 9.61, 17.623], [1.576, 1.602, 16.527], [3.715, 8.621, 23.692], [0.922, 5.115, 17.47], [7.479, 4.935, 19.515], [8.927, 6.866, 21.727], [3.635, 10.338, 19.636], [8.769, 10.453, 19.353], [1.275, 8.616, 23.739], [9.995, 5.18, 20.139], [2.424, 6.866, 23.316], [8.867, 3.499, 19.645], [6.21, 3.364, 21.919], [4.774, 1.56, 20.229], [7.146, 6.937, 18.059], [3.726, 3.173, 19.596], [0.96, 3.364, 21.919], [6.532, 5.112, 23.74], [0.563, 8.693, 14.778], [10.467, 10.342, 18.188], [3.952, 6.741, 14.834], [2.426, 3.364, 23.313], [10.136, 3.542, 18.023], [9.238, 8.071, 15.355], [0.953, 6.866, 21.926], [7.681, 8.757, 19.686], [0.951, 10.367, 21.925], [8.717, 6.842, 19.513], [2.422, 10.367, 23.316], [8.967, 8.616, 23.682], [4.521, 7.084, 17.966], [6.191, 8.755, 18.208], [3.717, 1.616, 23.688], [3.682, 3.362, 21.73], [5.9, 5.311, 18.216], [6.202, 6.867, 21.928], [1.28, 5.113, 23.739], [10.338, 8.616, 22.212], [5.093, 5.113, 22.215], [8.263, 4.822, 16.622], [1.93, 6.465, 18.626], [7.514, 10.277, 17.644], [8.923, 10.366, 21.725], [5.21, 4.588, 13.869], [0.112, 0.134, 14.599], [6.527, 8.615, 23.742], [10.025, 6.822, 17.969], [4.746, 1.444, 15.999], [1.274, 1.619, 23.74], [5.334, 5.065, 16.384], [0.877, 8.42, 18.399], [2.069, 3.749, 18.582], [3.72, 5.115, 23.684], [8.967, 1.611, 23.685], [2.71, 9.483, 14.886], [3.087, 0.505, 16.107], [6.735, 8.489, 14.986], [5.093, 0.056, 18.312], [6.91, 4.803, 12.841], [6.678, 6.564, 14.639], [5.3, 2.852, 14.822], [1.477, 7.749, 16.378], [3.148, 0.658, 11.378], [8.713, 6.184, 15.091], [6.669, 2.854, 12.484], [7.715, 1.858, 19.02], [3.573, 8.061, 16.228], [2.107, 4.387, 15.958], [5.44, 8.823, 16.256], [6.234, 1.53, 17.564], [9.314, 2.257, 15.754], [10.116, 8.475, 20.019], [4.908, 8.59, 20.033], [0.637, 2.824, 14.146], [2.417, 1.422, 19.416]]}, "structure_after_r2SCAN": {"cell_angstrom": [10.5, 10.5, 29.0], "elements": "Si O O Si Si Si Si O O Si Si O Si O O O O O O Si O O Si O O O O Si O Si O Si O O O O O O Si O O O Si O Si O Si Si O Si O Si Si O O Si O O O O O O O Si O Si O O O O O O O O O Hf Hf Hf O O O Hf O Hf O Hf O Hf Hf Hf O O O Hf O O Hf Hf O O Hf Hf O O O Hf O O Hf O O Hf O O O O O Hf Hf O O Hf O O Hf O O Hf Hf O O O O O O O O O O O Hf O O O O Sn Li O Sn O Li O Sn Sn O O Sn O O Sn O O O O O", "tags": "000110000011010101110110011001011111011101001111100011011110010010101010121212222212222122112112112121211122111211212122112212222111211211211122111111111111111111111", "positions_angstrom": [[0.76, 0.581, 5.951], [4.452, 4.374, 8.117], [8.65, 3.185, 6.84], [4.909, 5.975, 14.895], [9.895, 4.107, 10.613], [4.683, 7.5, 6.651], [5.706, 1.906, 6.044], [0.191, 9.733, 6.658], [2.17, 0.05, 5.299], [8.631, 1.666, 6.251], [6.102, 7.086, 10.592], [4.49, 7.265, 10.414], [9.533, 9.768, 7.801], [-0.308, 5.612, 14.364], [4.379, 6.017, 6.038], [8.622, 3.138, 11.055], [1.183, 1.844, 6.877], [10.08, 8.114, 10.793], [7.587, 4.278, 14.126], [9.717, 1.724, 14.292], [5.341, 3.475, 5.779], [5.659, 10.085, 9.349], [7.819, 1.892, 11.758], [3.704, 10.429, 7.554], [3.813, 7.754, 8.007], [4.857, 10.342, 11.877], [10.069, 5.523, 11.39], [9.352, 4.511, 7.444], [2.787, 3.875, 6.14], [0.816, 4.432, 14.388], [4.206, 8.718, 5.66], [7.91, 3.638, 15.698], [10.398, 9.958, 9.162], [4.452, 3.327, 18.212], [6.604, 3.126, 16.51], [7.439, 0.488, 11.032], [7.197, 1.58, 5.501], [6.589, 8.486, 11.25], [3.185, 4.374, 9.228], [6.246, 5.677, 11.341], [8.646, 0.603, 7.494], [3.351, 4.04, 10.825], [1.56, 3.396, 7.088], [2.054, 3.38, 8.633], [3.222, 7.32, 9.405], [0.782, 3.35, 11.013], [9.883, 7.035, 12.024], [2.156, 3.561, 11.887], [1.382, 10.22, 11.348], [7.62, 7.162, 7.799], [9.89, 1.242, 5.258], [4.726, 0.668, 8.584], [6.135, 10.003, 10.906], [2.692, 2.135, 12.475], [8.622, 8.436, 7.796], [0.723, 9.145, 10.293], [7.012, 6.874, 9.264], [3.821, 1.415, 9.69], [1.929, 4.571, 13.148], [9.582, 4.357, 9.04], [0.354, 4.46, 6.809], [8.41, 6.949, 12.706], [4.675, 0.869, 5.324], [4.265, 4.461, 6.493], [2.063, 8.362, 9.794], [3.661, 10.243, 5.929], [2.547, 5.866, 9.248], [8.454, 5.859, 7.215], [0.445, 7.719, 13.082], [5.608, 1.663, 7.661], [8.658, 1.54, 13.076], [6.298, 7.531, 6.912], [3.825, 5.236, 19.93], [5.802, 1.68, 23.714], [1.58, 8.767, 19.854], [4.364, 1.678, 22.188], [0.212, 1.851, 18.184], [9.62, 5.174, 22.184], [5.476, 10.427, 21.901], [8.247, 5.172, 23.652], [2.95, 6.934, 21.708], [9.614, 1.678, 22.185], [9.423, 1.701, 20.022], [4.362, 8.68, 22.194], [2.948, 10.432, 21.706], [6.95, 10.427, 23.286], [8.209, 3.418, 21.7], [2.714, 7.092, 19.676], [6.952, 6.926, 23.286], [6.953, 3.423, 23.284], [2.274, 9.614, 17.64], [1.346, 1.665, 16.588], [2.991, 8.684, 23.666], [0.093, 5.137, 17.47], [6.812, 4.901, 19.348], [8.202, 6.928, 21.701], [2.957, 10.414, 19.609], [8.155, 10.457, 19.4], [0.55, 8.679, 23.713], [9.3, 5.229, 20.07], [1.7, 6.928, 23.29], [8.22, 3.485, 19.623], [5.485, 3.426, 21.893], [4.062, 1.646, 20.195], [6.451, 6.997, 18.111], [2.951, 3.227, 19.58], [0.236, 3.426, 21.893], [5.808, 5.174, 23.714], [0.192, 8.816, 14.667], [9.838, 10.404, 18.118], [3.552, 6.825, 14.76], [1.701, 3.426, 23.287], [9.405, 3.424, 17.969], [8.884, 8.219, 15.203], [0.229, 6.928, 21.9], [6.981, 8.814, 19.733], [0.227, 10.429, 21.9], [8.052, 6.915, 19.469], [1.697, 10.429, 23.29], [8.243, 8.678, 23.656], [3.835, 7.116, 17.969], [5.51, 8.84, 18.266], [2.992, 1.679, 23.662], [2.958, 3.425, 21.704], [5.167, 5.368, 18.252], [5.477, 6.929, 21.902], [0.556, 5.176, 23.713], [9.614, 8.679, 22.186], [4.368, 5.176, 22.189], [8.566, 5.056, 16.307], [1.201, 6.481, 18.608], [6.902, 10.349, 17.708], [8.199, 10.429, 21.699], [4.735, 4.663, 13.899], [-0.187, 0.267, 14.567], [5.803, 8.677, 23.716], [9.357, 6.993, 17.944], [4.472, 1.563, 15.962], [0.55, 1.682, 23.714], [4.953, 5.233, 16.32], [0.234, 8.496, 18.321], [1.271, 3.816, 18.595], [2.996, 5.177, 23.658], [8.242, 1.673, 23.659], [2.361, 9.578, 14.912], [2.848, 0.506, 16.196], [6.323, 8.627, 15.173], [4.425, 0.194, 18.275], [6.187, 4.288, 12.65], [6.301, 6.802, 14.669], [4.657, 3.407, 15.694], [0.957, 7.819, 16.334], [3.13, 0.622, 11.346], [8.345, 6.376, 14.614], [6.303, 2.455, 12.086], [6.991, 1.856, 19.235], [3.011, 8.054, 16.199], [1.295, 4.533, 15.988], [4.847, 8.904, 16.315], [5.719, 1.65, 17.648], [8.859, 2.325, 15.559], [9.416, 8.597, 19.973], [4.195, 8.657, 19.999], [0.274, 2.917, 14.016], [1.688, 1.466, 19.466]]}, "run_times": ["melt and quench of 2 cells with the learned potential PET-MAD, 64 runs (165 atoms): 2,043 to 7,352 s each on 4 vCPUs (AMD EPYC, Intel Xeon).", "r²SCAN relaxation, 126 runs (165 atoms): 115 to 735 s each on 16 vCPUs (AMD EPYC, Intel Xeon).", "HSE06 single point, 3 runs (165 atoms): 440 to 572 s each on 16 vCPUs (AMD EPYC)."]}